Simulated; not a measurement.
{"formula": "Np2NCl3", "space_group": "C2/m", "property": "refractive index and optical absorption", "method": {"name": "r²SCAN by independent particles, moved to HSE06's gap, without excitons, local fields, phonons or spin–orbit coupling", "program": "dft", "known_error": "We have no test on magnets, and in our tests on 54 other crystals with direct gaps over 1.2 eV, it missed the refractive index measured below the gap by 3% on average."}, "notes": ["Spin–orbit coupling, which is left out, splits a partly filled f shell, and may change the gap and this spectrum markedly.", "The onsets share the error of HSE06's gap. We have no test on such magnets, and in our tests on four magnetic dioxides of actinides HSE06 missed the measured gap by 0.3 eV on average.", "The remaining notes are on the crystal's structure and ground state.", "A partly filled 5f shell has several states in r²SCAN, and a calculation can end in one that is up to 0.1 eV per atom above the lowest, with another gap and another ranking of the magnetic orders.", "The ground state's moments on neptunium are the spins alone, without the orbital moments that spin–orbit coupling brings. The real moments on neptunium, and their order, may be quite different, or they may vanish.", "r²SCAN puts the filled 5f levels of neptunium too high and the empty ones too low, so the real gap may be much wider than r²SCAN's, as it was by 1.5 to 2 eV in our tests of three dioxides.", "With spin–orbit coupling a gap in r²SCAN is usually too narrow, so it needn't be nearer the real one than the gap without.", "r²SCAN can choose the wrong magnetic order, or give one to a crystal that really has none."], "caution": "Some of these results are doubtful; see the notes after them.", "structure": {"cell": {"a": 15.953, "b": 4.021, "c": 10.53, "beta": 118.12}, "sites": [["Np", "4i", 0.0894, 0, 0.4517], ["Np", "4i", 0.3671, 0, 0.2078], ["N", "4i", 0.0727, 0, 0.6551], ["Cl", "4i", 0.1645, 0, 0.017], ["Cl", "4i", 0.2744, 0, 0.3862], ["Cl", "4i", 0.4461, 0, 0.7581]], "relaxed_in": "r²SCAN", "starting_structure": "a calculated one from the Alexandria database"}, "values": {"refractive_index_at_long_wavelengths": 2.25, "electronic_permittivity": 5.08, "refractive_index_at_589_nm": 2.63, "refractive_index_at_589_nm_by_polarisation": {"at 32° from b": 2.35, "at 21° from a": 2.61, "at 49° from c": 2.92}, "birefringence_at_long_wavelengths": 0.104, "birefringence_at_589_nm": 0.568, "abbe_number": null, "onset_of_direct_absorption_at_1_per_μm_eV": 1.92, "onset_above_band_gap_eV": 0.29, "onset_of_direct_absorption_at_10_per_μm_eV": 2.03, "direct_absorption_at_589_nm_per_μm": 13, "efficiency_of_an_ideal_solar_cell_0.5_μm_thick_by_direct_absorption_percent": 22.8}, "ground_state": {"method": "r²SCAN", "program": "dft", "energy_above_hull_meV_per_atom": 0, "magnetic_order": "antiferromagnetic"}, "notes_on_the_results": {"notes": ["Every transition is moved up by 0.91 eV, which makes the least direct gap 1.69 eV, as in HSE06. The band gap in HSE06 is 1.64 eV, and without phonons nothing is absorbed between the two.", "The transition across r²SCAN's least direct gap is forbidden or nearly so: its Kane energy 2|p|²/m is under 0.01 eV. No transition at that point up to 3.0 eV higher has a mean Kane energy of 1 eV.", "Some polarisation reaches 1 per μm at 1.73 eV, and at 1.98 eV all of them do, a spread of 0.25 eV. The first polarisation lies at 31° from a and the last at 57° from a, 68° apart. In between, the strongest absorption falls back to 0.71 per μm, at 1.89 eV.", "Up to 9 eV, the mean ε₂, smoothed by 0.1 eV, has peaks of 3.0 at 2.4 eV, 2.0 at 3.9 eV and 2.6 at 5.4 eV.", "Light of 589 nm lies above the direct gap, so the index there is the real part of a complex one, which we haven't tested and which can change fast with the wavelength. The mean index doesn't rise from 656 nm to 486, where it is 2.67 and 2.45, so it has no Abbe number.", "Sunlight (AM1.5G) offers 24.5 mA/cm² above the band gap of 1.64 eV, of which a film 500 nm thick on a mirror, with no reflection at its front, absorbs 18.6. With only the radiative loss of a perfect absorber with that gap, a film's efficiency would be 22.8%. That is as uncertain as the absorption near the edge.", "The shift exceeds the gap that it corrects, so the strength of the absorption near the edge is uncertain. Where that absorption is strong, the index is uncertain too, even at long wavelengths. In a magnet one shift for all transitions is crude, and those within an ion's own shell, which colour many such crystals, are missing. Its magnetic order, with its orbitals, has less symmetry than the given structure, and so adds to any difference between polarisations. Domains, or warmth, would average that part out. With Np, spin–orbit coupling could lower the edge by anything from almost nothing to about 1.2 eV, and no value from this spectrum is corrected for that. If p, d or f levels of Np form a band edge, spin–orbit coupling mixes them, which can brighten a weak or forbidden transition, though not one that parity forbids, and can shrink the spread between polarisations. r²SCAN misplaces the f levels of Np, so the transitions from or to them are unreliable.", "The remaining notes are on the crystal's structure and ground state.", "In its magnetic order, a distortion strains the crystal by up to 0.7% and shifts atoms by up to 0.04 Å, which is averaged out in the structure that is given."]}, "run_times": {"this_property": ["HSE06 single point with band energies, 2 runs (24 atoms, 12 k-points, bands at 4 k-points, spin-polarised): 25 to 40 min each on 32 vCPUs (Intel Xeon).", "PBEsol+U single point, 2 runs (24 atoms, 8 k-points, spin-polarised): 68 s to 7.9 min each on 4 vCPUs (Intel Xeon).", "PBEsol+U search for the lowest filling of the orbitals (24 atoms, 8 k-points, spin-polarised, light settings): 9.6 min on 4 vCPUs (Intel Xeon).", "r²SCAN single point with independent-particle optics, with its SCF unconverged (24 atoms, 72 k-points, 205 empty bands, spin-polarised): 5.8 min on 16 vCPUs (Intel Xeon).", "r²SCAN single point with independent-particle optics (24 atoms, 72 k-points, 205 empty bands, k·p interpolation between the k-points, spin-polarised): 70 min on 32 vCPUs (Intel Xeon).", "r²SCAN single point with independent-particle optics (24 atoms, 72 k-points, 1 k-point for the optics, 132 empty bands, spin-polarised): 20 min on 16 vCPUs (Intel Xeon).", "Together these used 80 vCPU-hours."]}}